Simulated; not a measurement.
{"material": "Fm-3m Rh(111) on Fd-3m MgCu₂(111)", "family": "joints between two conductors", "design": {"substrate": "MgCu2", "film": "Rh", "fit": 1}, "method": "One abrupt interface between two stoichiometric slabs in vacuum, at 0 K, with the film strained to the substrate. Indices are on the axes of each space group's standard setting. Each crystal was relaxed beforehand in r²SCAN+rVV10 in VASP. The learned potential PET-MAD ranked its faces and endings, and with D3 chose the arrangement, and but for magnetic metals and some other magnets set the film's thinning and inner displacements and each slab's far face, which DFT holds as they are. r²SCAN+rVV10 in our DFT code (PAW, 480 eV, dipole correction) relaxed up to 6 Å on each side of the interface, and the same atoms of each slab alone, for up to three pairs of endings. The values are those of the pair with the highest work of separation less the cost of its two cuts, which is the potential's less what the bare slabs gain in DFT.", "check_against_measurements": {"summary": "The works were compared with published values for 30 pairs. The 6 pairs of solid elements, whose values rest on estimated surface energies, were 0.27 J/m² off (root mean square), but the 24 of a metal on a carbide, nitride or boride, mostly measured as liquid drops and then raised by 28% (the median by which the solid metals' calculated surface energies exceed their liquids' measured surface tensions), were 1.3 J/m² too high on average, and their differences hardly beat predicting none (1.15 against 1.26 J/m²). The work functions of 41 faces, nearly all of elements, were 0.31 eV off, and 0.11 eV too low on average. Works between other compounds, and the distance, are unchecked. About a fifth of the library was added after this comparison: most of its magnets, ordered alloys and semimetals, every crystal of over 24 atoms, and those with Pr, Nd or a noble gas.", "properties": {"work of separation": {"bar": "missed, with an error in a change of 1.18 J/m², against a bar of 0.45 and 1.44 for predicting no change", "least_change_taken_as_resolved": "1.45 J/m²"}, "contact potential": {"bar": "missed, with an error in a change of 0.41 eV, against a bar of 0.30 and 0.82 for predicting no change", "least_change_taken_as_resolved": "0.45 eV"}}}, "warnings": ["Nothing tests how far the two crystals would react in time, or whether this interface could be grown. Other faces, endings or oxygen contents can give very different values."], "substrate": {"formula": "MgCu2", "space_group": "Fd-3m", "lattice_lengths_A": [6.94, 6.94, 6.94], "face": "(111)", "cells_in_the_ending": 1, "outer_planes_before_relaxing": "Cu₃, Mg at 1.5 Å, Cu at 2.0 Å, Mg at 2.5 Å", "on_the_relaxed_bare_face": "each element's outermost atom lies at a depth of 0.0 Å for Cu and 1.3 Å for Mg", "bare_work_function_eV": 4.51}, "film": {"formula": "Rh", "space_group": "Fm-3m", "lattice_lengths_A": [3.795, 3.795, 3.795], "face": "(111)", "cells_in_the_ending": 1, "outer_planes_before_relaxing": "Rh, Rh at 2.2 Å", "note": "The lattice lengths are the unstrained crystal's, and the bare levels the strained film's.", "bare_work_function_eV": 5.19}, "fit": "13 cells of Rh(111) on 4 of MgCu₂(111), with [4-1-3] along [10-1], in 83.4 Å² and 150 atoms; the film is strained by +1.5% and +1.5% in the plane and −0.6% along its normal", "values": {"work_of_separation_J_per_m2": 3.82, "shortest_distance_across_A": 2.4, "contact_potential_eV": 0.68}, "standard_errors": {}, "definitions": {"work_of_separation_J_per_m2": "The energy to part the interface into two relaxed slabs, with the film still strained.", "shortest_distance_across_A": "The shortest distance between an atom of the substrate and one of the film.", "contact_potential_eV": "The film's work function less the substrate's, on the bare faces that join."}, "search": ["the learned potential PET-MAD, with D3's dispersion, relaxed 48 placings of 3 pairs of endings, and has a work of separation of 4.13 J/m² for this one", "MgCu₂ ends, before relaxing and in one cell of its face, in Cu₃, Mg at 1.5 Å, Cu at 2.0 Å, Mg at 2.5 Å"], "other_endings": ["in the same DFT with MgCu₂ ending in Mg, Cu at 0.5 Å, Mg at 1.0 Å, Cu₃ at 2.5 Å, which ranks 0.12 J/m² behind: contact potential +1.17 eV and work of separation 3.71 J/m², with a bare work function of 4.02 eV for MgCu₂ and Rh–Mg nearest across (its joined cell's furthest atom, of Mg, moved 0.43 Å)", "in the same DFT with MgCu₂ ending in Mg, Cu₃ at 1.5 Å, which ranks 1.08 J/m² behind: contact potential +1.90 eV and work of separation 2.84 J/m², with a bare work function of 3.28 eV for MgCu₂ and Rh–Mg nearest across (its joined cell's furthest atom, of Mg, moved 0.72 Å)"], "bonding": "shortest distance across 2.40 Å (Rh–Cu, the film's atom first); contacts within 1.17 times their covalent radii and 0.7 Å of both atoms' shortest: Rh–Cu 43.2 per nm² at 2.40–2.96 Å, Rh–Mg 1.2 per nm² at 2.95 Å", "structure": {"cell_A": [[9.814, 0.0, 0.0], [-4.907, 8.499, 0.0], [0.0, 0.0, 38.4]], "symbols": "Mg Cu Mg Cu Cu Cu Mg Cu Mg Cu Cu Cu Mg Cu Mg Cu Cu Cu Mg Cu Mg Cu Cu Cu Mg Cu Mg Cu Cu Cu Mg Cu Mg Cu Cu Cu Mg Cu Mg Cu Cu Cu Mg Cu Mg Cu Cu Cu Mg Cu Mg Cu Cu Cu Mg Cu Mg Cu Cu Cu Mg Cu Mg Cu Cu Cu Mg Cu Mg Cu Cu Cu Rh Rh Rh Rh Rh Rh Rh Rh Rh Rh Rh Rh Rh Rh Rh Rh Rh Rh Rh Rh Rh Rh Rh Rh Rh Rh Rh Rh Rh Rh Rh Rh Rh Rh Rh Rh Rh Rh Rh Rh Rh Rh Rh Rh Rh Rh Rh Rh Rh Rh Rh Rh Rh Rh Rh Rh Rh Rh Rh Rh Rh Rh Rh Rh Rh Rh Rh Rh Rh Rh Rh Rh Rh Rh Rh Rh Rh Rh", "substrate_atoms": 72, "positions_from_the_learned_potential_A": [[4.9, 8.5, 7.62], [-0.0, 2.83, 8.04], [2.45, 1.42, 8.55], [-1.23, 3.54, 10.03], [1.22, 3.54, 10.03], [-0.0, 1.42, 10.03], [2.45, 1.42, 11.55], [4.91, 8.5, 12.02], [-0.0, 2.83, 12.5], [3.68, 0.7, 14.01], [1.22, 0.71, 14.01], [2.46, 2.83, 14.01], [-0.0, 2.78, 15.47], [2.45, 1.42, 16.0], [4.9, 8.5, 16.65], [1.09, 1.93, 17.95], [8.39, 2.05, 17.89], [-2.24, 8.48, 17.95], [7.36, 4.25, 7.62], [-2.45, 7.08, 8.04], [-0.0, 5.67, 8.55], [-3.68, 7.79, 10.03], [-1.23, 7.79, 10.03], [-2.46, 5.67, 10.03], [-0.0, 5.67, 11.55], [7.36, 4.25, 12.02], [-2.45, 7.08, 12.5], [1.25, 4.95, 13.98], [-1.21, 4.95, 14.0], [0.02, 7.09, 14.01], [-2.39, 7.1, 15.48], [0.08, 5.59, 15.94], [-2.45, 4.25, 16.59], [-1.09, 6.2, 17.89], [-3.47, 6.46, 17.84], [-0.04, 4.01, 17.84], [-0.0, 8.5, 7.62], [4.91, 2.83, 8.04], [7.36, 1.42, 8.55], [3.68, 3.54, 10.03], [6.13, 3.54, 10.03], [4.91, 1.42, 10.03], [7.36, 1.42, 11.55], [-0.0, 8.5, 12.02], [4.91, 2.83, 12.5], [8.57, 0.71, 14.0], [6.11, 0.71, 13.97], [7.35, 2.84, 14.01], [4.87, 2.86, 15.48], [7.25, 1.37, 15.94], [0.0, 8.48, 16.71], [5.96, 2.26, 17.84], [3.58, 2.33, 17.95], [2.24, 8.49, 17.96], [2.45, 4.25, 7.62], [2.45, 7.08, 8.04], [4.91, 5.67, 8.55], [1.23, 7.79, 10.03], [3.68, 7.79, 10.03], [2.45, 5.67, 10.03], [4.91, 5.67, 11.55], [2.45, 4.25, 12.02], [2.45, 7.08, 12.5], [6.15, 4.98, 14.0], [3.69, 4.96, 14.01], [4.9, 7.1, 13.97], [2.44, 7.08, 15.53], [4.93, 5.78, 15.94], [2.46, 4.26, 16.68], [3.79, 6.57, 17.96], [1.33, 6.19, 17.96], [4.97, 4.45, 17.88], [5.47, 0.55, 30.78], [6.98, 0.11, 28.66], [6.6, 1.64, 26.51], [5.47, 0.54, 24.33], [6.99, 0.1, 22.18], [6.69, 1.62, 20.06], [-2.08, 8.39, 30.78], [-0.57, 7.95, 28.66], [3.96, 0.99, 26.51], [-2.09, 8.4, 24.32], [-0.58, 7.95, 22.18], [3.99, 0.94, 20.0], [-0.19, 6.43, 30.78], [1.32, 5.99, 28.66], [0.94, 7.52, 26.51], [-0.2, 6.43, 24.33], [1.32, 6.01, 22.17], [0.91, 7.57, 20.01], [5.09, 7.74, 30.78], [-3.21, 7.3, 28.66], [1.32, 0.33, 26.51], [5.08, 7.74, 24.33], [-3.26, 7.28, 22.19], [1.26, 0.32, 20.01], [-2.83, 5.78, 30.78], [-1.32, 5.34, 28.66], [-1.7, 6.87, 26.51], [-2.84, 5.77, 24.33], [-1.37, 5.33, 22.14], [-1.8, 6.91, 20.08], [-0.95, 3.82, 30.78], [0.56, 3.38, 28.66], [0.18, 4.91, 26.51], [-0.95, 3.82, 24.33], [0.57, 3.43, 22.19], [0.15, 5.0, 20.06], [2.45, 7.08, 30.78], [3.96, 6.65, 28.66], [3.58, 8.18, 26.51], [2.45, 7.08, 24.34], [3.94, 6.64, 22.18], [3.63, 8.18, 20.02], [4.34, 5.12, 30.78], [5.85, 4.69, 28.66], [5.47, 6.22, 26.51], [4.34, 5.12, 24.33], [5.87, 4.66, 22.15], [5.4, 6.14, 20.06], [6.23, 3.16, 30.78], [7.73, 2.72, 28.66], [7.35, 4.25, 26.51], [6.23, 3.16, 24.33], [7.75, 2.77, 22.15], [7.35, 4.25, 19.48], [8.11, 1.2, 30.78], [-0.19, 0.76, 28.66], [-0.57, 2.29, 26.51], [8.11, 1.21, 24.32], [-0.2, 0.79, 22.18], [-0.49, 2.36, 20.08], [1.7, 4.47, 30.78], [3.2, 4.03, 28.66], [2.83, 5.56, 26.51], [1.7, 4.48, 24.33], [3.22, 4.03, 22.18], [2.8, 5.51, 20.01], [3.58, 2.51, 30.78], [5.09, 2.07, 28.66], [4.71, 3.6, 26.51], [3.58, 2.5, 24.32], [5.13, 2.04, 22.19], [4.72, 3.49, 20.07], [0.94, 1.85, 30.78], [2.45, 1.42, 28.66], [2.07, 2.95, 26.51], [0.94, 1.86, 24.32], [2.45, 1.42, 22.14], [2.09, 2.99, 20.0]], "relaxed_positions_A": [[4.9, 8.5, 7.62], [-0.0, 2.83, 8.04], [2.45, 1.42, 8.55], [-1.23, 3.54, 10.03], [1.22, 3.54, 10.03], [-0.0, 1.42, 10.03], [2.45, 1.42, 11.55], [4.91, 8.5, 12.02], [0.0, 2.83, 12.5], [3.68, 0.7, 14.02], [1.23, 0.71, 14.03], [2.47, 2.83, 14.03], [-0.0, 2.77, 15.51], [2.46, 1.41, 16.03], [4.91, 8.5, 16.7], [1.1, 1.94, 18.0], [8.38, 2.06, 17.93], [-2.23, 8.48, 18.0], [7.36, 4.25, 7.62], [-2.45, 7.08, 8.04], [-0.0, 5.67, 8.55], [-3.68, 7.79, 10.03], [-1.23, 7.79, 10.03], [-2.46, 5.67, 10.03], [-0.0, 5.67, 11.55], [7.36, 4.25, 12.02], [-2.45, 7.08, 12.5], [1.24, 4.94, 13.99], [-1.22, 4.94, 14.02], [0.01, 7.07, 14.02], [-2.39, 7.1, 15.51], [0.09, 5.58, 15.98], [-2.45, 4.25, 16.64], [-1.06, 6.22, 17.94], [-3.45, 6.44, 17.89], [-0.04, 4.01, 17.9], [-0.0, 8.5, 7.62], [4.91, 2.83, 8.04], [7.36, 1.42, 8.55], [3.68, 3.54, 10.03], [6.13, 3.54, 10.03], [4.91, 1.42, 10.03], [7.36, 1.42, 11.55], [-0.0, 8.5, 12.02], [4.91, 2.83, 12.5], [8.58, 0.7, 14.02], [6.12, 0.69, 13.99], [7.36, 2.83, 14.02], [4.87, 2.87, 15.51], [7.25, 1.38, 15.98], [0.0, 8.5, 16.72], [5.96, 2.29, 17.9], [3.59, 2.32, 18.0], [2.25, 8.49, 18.0], [2.45, 4.25, 7.62], [2.45, 7.08, 8.04], [4.91, 5.67, 8.55], [1.23, 7.79, 10.03], [3.68, 7.79, 10.03], [2.45, 5.67, 10.03], [4.91, 5.67, 11.55], [2.45, 4.25, 12.02], [2.45, 7.08, 12.5], [6.15, 4.97, 14.02], [3.69, 4.96, 14.03], [4.91, 7.1, 13.98], [2.46, 7.07, 15.55], [4.94, 5.78, 15.98], [2.46, 4.24, 16.71], [3.78, 6.55, 17.99], [1.34, 6.2, 17.99], [4.95, 4.46, 17.93], [5.48, 0.54, 30.83], [6.98, 0.1, 28.72], [6.6, 1.63, 26.57], [5.47, 0.54, 24.39], [6.98, 0.09, 22.23], [6.7, 1.6, 20.1], [-2.07, 8.38, 30.83], [-0.56, 7.95, 28.72], [3.96, 0.98, 26.57], [-2.09, 8.39, 24.38], [-0.59, 7.93, 22.23], [4.0, 0.95, 20.07], [-0.19, 6.42, 30.83], [1.32, 5.99, 28.72], [0.94, 7.52, 26.57], [-0.2, 6.43, 24.38], [1.33, 6.0, 22.24], [0.92, 7.55, 20.08], [5.1, 7.73, 30.83], [-3.21, 7.29, 28.72], [1.32, 0.32, 26.57], [5.08, 7.74, 24.39], [-3.26, 7.28, 22.24], [1.29, 0.32, 20.07], [-2.83, 5.77, 30.83], [-1.32, 5.33, 28.72], [-1.7, 6.86, 26.57], [-2.84, 5.77, 24.38], [-1.36, 5.33, 22.19], [-1.79, 6.92, 20.12], [-0.94, 3.81, 30.83], [0.57, 3.37, 28.72], [0.19, 4.9, 26.57], [-0.96, 3.82, 24.38], [0.57, 3.41, 22.24], [0.17, 4.99, 20.11], [2.46, 7.08, 30.83], [3.96, 6.64, 28.72], [3.58, 8.17, 26.57], [2.45, 7.09, 24.4], [3.94, 6.64, 22.23], [3.64, 8.18, 20.07], [4.34, 5.12, 30.83], [5.85, 4.68, 28.72], [5.47, 6.21, 26.57], [4.34, 5.12, 24.38], [5.87, 4.65, 22.19], [5.41, 6.14, 20.11], [6.23, 3.15, 30.83], [7.74, 2.72, 28.72], [7.36, 4.25, 26.57], [6.23, 3.16, 24.39], [7.75, 2.75, 22.19], [7.36, 4.25, 19.6], [8.12, 1.19, 30.83], [-0.19, 0.76, 28.72], [-0.57, 2.29, 26.57], [8.11, 1.2, 24.38], [-0.2, 0.78, 22.23], [-0.47, 2.34, 20.12], [1.7, 4.46, 30.83], [3.21, 4.02, 28.72], [2.83, 5.56, 26.57], [1.69, 4.47, 24.39], [3.22, 4.02, 22.23], [2.81, 5.52, 20.07], [3.59, 2.5, 30.83], [5.1, 2.06, 28.72], [4.72, 3.59, 26.57], [3.58, 2.5, 24.38], [5.13, 2.03, 22.24], [4.73, 3.48, 20.12], [0.95, 1.85, 30.83], [2.45, 1.41, 28.72], [2.08, 2.94, 26.57], [0.94, 1.86, 24.38], [2.45, 1.41, 22.21], [2.1, 2.98, 20.07]], "largest_force_eV_per_A": 0.054}, "run_times": ["structure search with the learned potential PET-MAD and D3 (150 atoms): 165 s on 16 vCPUs (Intel Xeon).", "r²SCAN+rVV10 relaxation of a slab in our DFT code, 7 runs (72 to 150 atoms): 37 to 891 s each on 16 vCPUs (AMD EPYC, Intel Xeon).", "r²SCAN+rVV10 single point of a slab in our DFT code, 2 runs (150 atoms): 356 to 410 s each on 60 vCPUs (Intel Xeon).", "r²SCAN+rVV10 single point of a slab in our DFT code, 5 runs (72 to 150 atoms): 54 to 1,268 s each on 16 vCPUs (AMD EPYC, Intel Xeon)."]}